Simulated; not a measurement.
{"formula": "GaTe", "space_group": "P6_3/mmc", "property": "Seebeck coefficient against doping and temperature", "of": {"carriers": "holes"}, "method": {"name": "Boltzmann equation at a constant relaxation time, on r²SCAN's bands with spin–orbit coupling and without rVV10", "program": "The DFT code and BoltzTraP2 26.3.1", "known_error": "In our tests on 18 doped crystals with gaps under 1 eV in r²SCAN, it missed 76 measured coefficients by 24 μV/K in the median, and nine in ten by under 100. Our checks add no k-points between the lines that a note describes, so a value can occasionally be off by several times what they show, above all where many bands cross near an edge, as in a supercell."}, "notes": ["Each mass is that of one parabolic band with as many holes and the same conductivity or Seebeck coefficient. Those are of the holes alone, and count the undoped crystal's own among them.", "The values without an axis are for grains of all orientations side by side.", "While one sign of carrier conducts, the coefficient depends on how the relaxation time changes with energy, and not on its length. The second set of values has scattering in proportion to the density of states, which in doped crystals missed measurements by more, nearly always falling short, and sometimes had the wrong sign.", "The highest power factor is sought among the dopings of 10¹⁷ to 10²¹ per cm³ that give the coefficient the carriers' own sign, and leave the Fermi level within 0.5 eV of the gap.", "Doping only moves the Fermi level in the static crystal's bands, which is crude at 10²¹ per cm³. Phonon drag and polarons are left out, and whether the crystal can be so doped or so heated isn't calculated.", "The remaining notes are on the crystal's structure and ground state.", "Without spin–orbit coupling, a narrow gap in r²SCAN+rVV10 of a compound of Sb, Te, Hg or Tl can be too wide as well as too narrow."], "caution": "Some of these results are doubtful; see the notes after them.", "values": {"net_doping_per_cm3": [1e+18, 1e+19, 1e+20, 1e+21], "seebeck_coefficient_microvolt_per_K": {"300 K": [353, 171, 57, null], "600 K": [349, 261, 106, null], "900 K": [9, 257, 147, null]}, "seebeck_coefficient_with_scattering_by_density_of_states_microvolt_per_K": {"300 K": [293, 117, 27, null], "600 K": [337, 198, 58, null], "900 K": [115, 219, 89, null]}, "seebeck_coefficient_by_axis_microvolt_per_K": {"a": {"300 K": [354, 175, 64, null], "600 K": [242, 270, 119, null], "900 K": [-177, 205, 164, null]}, "c": {"300 K": [352, 170, 54, null], "600 K": [399, 257, 100, null], "900 K": [179, 282, 138, null]}}, "conductivity_over_relaxation_time_1e18_per_ohm_m_s": {"300 K": [0.11, 0.99, 7.6, null], "600 K": [0.11, 0.87, 7.3, null], "900 K": [0.45, 0.88, 6.9, null]}, "conductivity_over_relaxation_time_by_axis_1e18_per_ohm_m_s": {"a": {"300 K": [0.043, 0.4, 3.5, null], "600 K": [0.051, 0.37, 3.4, null], "900 K": [0.32, 0.44, 3.4, null]}, "c": {"300 K": [0.23, 2.2, 16, null], "600 K": [0.22, 1.9, 15, null], "900 K": [0.7, 1.8, 14, null]}}, "undoped_seebeck_coefficient_microvolt_per_K": {"300 K": null, "600 K": -53, "900 K": -62}, "undoped_seebeck_coefficient_with_scattering_by_density_of_states_microvolt_per_K": {"300 K": 343, "600 K": 131, "900 K": 65}, "undoped_seebeck_coefficient_by_axis_microvolt_per_K": {"a": {"300 K": -437, "600 K": -294, "900 K": -237}, "c": {"300 K": 370, "600 K": 183, "900 K": 124}}, "undoped_conductivity_over_relaxation_time_1e18_per_ohm_m_s": {"300 K": 0.00029, "600 K": 0.059, "900 K": 0.45}, "undoped_conductivity_over_relaxation_time_by_axis_1e18_per_ohm_m_s": {"a": {"300 K": 0.00021, "600 K": 0.044, "900 K": 0.35}, "c": {"300 K": 0.00045, "600 K": 0.09, "900 K": 0.65}}, "undoped_carriers_of_each_sign_per_cm3": {"300 K": 1400000000000000.0, "600 K": 3.2e+17, "900 K": 2.6e+18}, "fermi_level_below_the_valence_band_top_eV": {"300 K": [-0.04, 0.03, 0.19, null], "600 K": [-0.14, -0.01, 0.17, null], "900 K": [-0.18, -0.08, 0.15, null]}, "conductivity_mass_in_electron_masses": {"300 K": [0.27, 0.28, 0.37, null], "600 K": [0.32, 0.32, 0.39, null], "900 K": [0.36, 0.36, 0.41, null]}, "seebeck_mass_in_electron_masses": {"300 K": [0.33, 0.35, 0.42, null], "600 K": [0.37, 0.37, 0.42, null], "900 K": [null, 0.4, 0.43, null]}, "highest_power_factor_over_relaxation_time_1e10_W_per_m_K2_s": {"300 K": 3.0, "600 K": 8.5, "900 K": 15}, "doping_at_that_power_factor_per_cm3": {"300 K": 2e+19, "600 K": 6e+19, "900 K": 1e+20}, "seebeck_coefficient_at_that_power_factor_microvolt_per_K": {"300 K": 131, "600 K": 132, "900 K": 137}, "gap_of_these_bands_eV": 0.44}, "structure": {"cell": {"a": 4.068, "c": 16.987}, "sites": [["Ga", "4f", "1/3", "2/3", 0.1786], ["Te", "4f", "1/3", "2/3", 0.6044]], "relaxed_in": "r²SCAN+rVV10", "starting_structure": "a calculated one from the Materials Project"}, "ground_state": {"method": "r²SCAN+rVV10", "program": "dft", "energy_above_hull_meV_per_atom": 0, "magnetic_order": "none"}, "notes_on_the_results": {"notes": ["The undoped crystal's own electrons and holes change the coefficient by 10 μV/K or more up to 10¹⁸ per cm³ at 600 K and up to 10¹⁹ at 900 K, and the second set's often at heavier doping and lower temperature too. Those values hang on the gap, and on giving electrons and holes the same relaxation time. r²SCAN usually makes a gap too narrow. HSE06 gives these bands a gap of 0.78 eV.", "The bands have a gap of 0.44 eV, against a gap of 0.54 eV without spin–orbit coupling.", "The sums count the calculated bands' states within 1.2 eV of the band edges, with BoltzTraP2's limit on the Fermi function's argument (fd._FD_XMAX) set to 60. For the second set, our script finds the mean squared velocity at each energy in bins of 0.005 meV, on up to eight randomly shifted k-meshes.", "BoltzTraP2 interpolated the bands from 162 k-points that symmetry leaves distinct, and misses further points near the edges by about 1 meV. The crystal's lattice planes lie up to 17.0 Å apart, so each k-point near a band edge was put on a line of 12 across the zone, at right angles to those planes. As a check, the sums were repeated with lines of half as many, and with a Fourier series that is smoother from one line to the next, each time with other random shifts. That changes the given tables of Seebeck coefficients and conductivities by 4% or less, with a coefficient's size taken as at least 86 μV/K and at most 500. Any that it changes by over 5%, or doesn't give, is null, as is an axis's coefficient wherever its conductivity is. So is any mass or power factor that rests on one, or itself changes by over 10%, or whose best doping isn't settled. A Seebeck mass is also null where the coefficient is under 10 μV/K in size.", "The undoped values hang on the gap, and the coefficient above all on the assumption that electrons and holes have the same relaxation time. At 600 and 900 K the two sets disagree even in its sign, so the bands alone don't settle it. At 300 K they hold only for a perfect crystal, since a real one's defects can outnumber so few carriers.", "A Seebeck coefficient is also null where the Fermi level would lie over 0.5 eV beyond the gap, which wasn't calculated."]}, "run_times": {"this_property": ["r²SCAN single point, 2 runs (8 atoms): 4 s (72 k-points) and 5 s (243 k-points) on 4 vCPUs (AMD EPYC).", "r²SCAN single point with band energies, 3 runs (8 atoms, 128 k-points): from 6 s (bands at 10 k-points) to 14 s (bands at 79 k-points) on 4 vCPUs (AMD EPYC), summing to 27 s.", "r²SCAN+SOC single point with band energies, 3 runs (8 atoms, 98 k-points): from 22 s (bands at 24 k-points) to 34 s (bands at 64 k-points) on 16 vCPUs (AMD EPYC), summing to 78 s.", "r²SCAN+SOC single point with band energies (8 atoms, 98 k-points, bands at 88 k-points): 11 min on 4 vCPUs (Intel Xeon).", "BoltzTraP2, band interpolation and Boltzmann transport, 3 runs (8 atoms, 9 bands): from 17 s (123 irreducible k-points) to 22 s (162 irreducible k-points) on 4 vCPUs (AMD EPYC), summing to 57 s.", "Together these used 71 vCPU-minutes."]}}